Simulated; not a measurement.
{"formula": "BaTi2O5", "space_group": "C2", "property": "large polarons", "method": {"name": "r²SCAN, by Fröhlich's model and Feynman's solution of it, from the band masses, the Born charges and the vibrations at Γ", "program": "dft", "known_error": "In our tests on six simple semiconductors and halides, the electrons' coupling lay within 20% of the value that follows from measurements in five (listed by Devreese, arXiv:cond-mat/0004497) and was half of it in CuCl (whose measured phonon we took from memory), and holes, edges of d or f bands and compounds of Pb, Bi or Po weren't tested."}, "notes": ["Masses are in electron masses, at the polar phonons' energy from each band edge, and α is the Fröhlich coupling. The model leaves out short-range forces, which can trap a carrier whatever its α.", "Here k is in the reciprocal vectors of the cell that is given.", "The remaining notes are on the crystal's structure and ground state.", "The gap in r²SCAN is typically 20 to 30% too narrow, by our tests."], "caution": "Some of these results are doubtful; see the notes after them.", "structure": {"cell": {"a": 16.902, "b": 3.926, "c": 9.475, "beta": 102.98}, "sites": [["Ba", "2a", 0, 0, 0], ["Ba", "4c", 0.1317, 0.9979, 0.4836], ["Ti", "4c", 0.0387, 0.4714, 0.7095], ["Ti", "4c", 0.1665, 0.5054, 0.1955], ["Ti", "4c", 0.2064, 0.5098, 0.8729], ["O", "2b", 0, 0.51, 0.5], ["O", "4c", 0.035, 0.0162, 0.7093], ["O", "4c", 0.0577, 0.5111, 0.2111], ["O", "4c", 0.1084, 0.5051, 0.9263], ["O", "4c", 0.1525, 0.5059, 0.6858], ["O", "4c", 0.1753, 0.0065, 0.1627], ["O", "4c", 0.2109, 0.5032, 0.3776], ["O", "4c", 0.2352, 0.0073, 0.8991]], "relaxed_in": "r²SCAN", "starting_structure": "a measured one from the Crystallography Open Database"}, "values": {"electron_frohlich_coupling": 2.85, "electron_polaron_binding_meV": 207, "electron_polaron_mass_m_e": 2.2, "hole_frohlich_coupling": 5.89, "hole_polaron_binding_meV": null, "hole_polaron_mass_m_e": null, "mean_longitudinal_polar_phonon_meV": 71}, "ground_state": {"method": "r²SCAN", "program": "dft", "energy_above_hull_meV_per_atom": 5, "magnetic_order": "none"}, "notes_on_the_results": {"notes": ["ε∞ is 4.89 and ε₀ is 34.0, and 1/ε∞ − 1/ε₀, as a mean over directions, is 0.174. The longitudinal polar modes that screen most lie between 33 and 107 meV. One mean stands for them only roughly.", "Electrons, at the zone-boundary point k = (1, 0, −0.5): the conductivity mass is 1.2, and α uses ⟨√m⟩² = 1.3. Summed over the polar modes, α is 2.85, and with a mean phonon of 70 meV the length √(ħ/2mω) is 6.6 Å. The polaron is bound by 207 meV, and its mass is 2.2. By direction and band, the masses run from about 0.71 to 3.1 or more, so one mass stands for them only roughly.", "Holes, at the zone-boundary point k = (0.5, 0.5, −0.5): the conductivity mass is 3.2, and α uses ⟨√m⟩² = 5.5. Summed over the polar modes, α is 5.89, and with a mean phonon of 70 meV the length √(ħ/2mω) is 3.1 Å. The polaron is bound by 461 meV, and its mass is 120. With the band's anisotropy, the coupling is taken to add to the polaron's mass as α = 8.19 would in a round band. By direction and band, the masses run from about 1.6 to 110 or more, so one mass stands for them only roughly. The polaron's binding and mass count as no value, since so strongly coupled a carrier may well trap itself and hop, which a large polaron's model doesn't describe."]}, "run_times": {"this_property": ["r²SCAN DFPT Γ-point phonons, permittivity and Born charges with their ground state (24 atoms, 36 k-points, 128-point k-mesh for the field's response in a reduced basis): 60 min on 16 vCPUs (Intel Xeon).", "r²SCAN single point with band energies, 2 runs (24 atoms, 36 k-points): 48 s (bands at 189 k-points) and 55 s (bands at 105 k-points) on 16 vCPUs (AMD EPYC).", "Together these used 16 vCPU-hours."]}}